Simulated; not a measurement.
{"formula": "Y2CBi", "space_group": "P6_3/mmc", "property": "orbital make-up of the electronic states", "method": {"name": "r²SCAN, with Löwdin's projections of the states", "program": "our DFT code", "known_error": "In our tests on 61 crystals, our DFT code and VASP agreed within 0.05 eV on a centre and 1 point on a share nine times in ten, but another choice of orbitals often changes a share by 10 to 60% of itself, and typically moves a centre by 0.1 eV, or by 0.3 for an early metal's d and 0.7 for a metal's p."}, "notes": ["Our DFT code projects the states on free atoms' orbitals, made orthogonal by Löwdin's method, and our own script averages over energy, so counts and shares are approximate.", "A shell's centre is the mean energy of the middle 80% of its filled states, over all its element's atoms, and its marks are the means around their 10% and 90% points. Its count includes its share of the bonds, so a formally empty shell has one too.", "Energies are from the Fermi level, and states are counted down to −17 eV. A shell may have gaps between its marks, so its centre is a mean and needn't be a level. Weight in a distant band can pull a mark far out, and the centre too.", "Densities of states are of both spins, and are converged to about 5%, except beside narrow peaks and in dips. Those at the Fermi level are averaged over about 0.1 eV, so beside a steep edge they take in its tail.", "The rest of the states lies in shells that aren't named, such as most elements' outer s, or in no orbital, as between the atoms. Most metals' empty p shells aren't projected on, so their neighbours' counts and shares take in part of that weight.", "The d shell of Y is wide enough to take in part of the neighbours' states, so its weight in the filled states and at the Fermi level can be too high.", "These states are calculated without spin–orbit coupling, which would split Bi 6p."], "structure": {"cell": {"a": 3.691, "c": 15.451}, "sites": [["Y", "4f", "1/3", "2/3", 0.5852], ["C", "2a", 0, 0, 0], ["Bi", "2c", "1/3", "2/3", 0.25]], "relaxed_in": "r²SCAN", "starting_structure": "a calculated one from the Open Quantum Materials Database"}, "values": {"filled_shells": {"Y 4d": {"electrons_per_atom": 1.9, "centre_eV": null, "lower_mark_eV": null, "upper_mark_eV": -0.8}, "C 2p": {"electrons_per_atom": 3.4, "centre_eV": -1.87, "lower_mark_eV": -3.0, "upper_mark_eV": -1.4}, "Bi 6s": {"electrons_per_atom": 1.7, "centre_eV": -11.05, "lower_mark_eV": -12.1, "upper_mark_eV": -8.6}, "Bi 6p": {"electrons_per_atom": 3.5, "centre_eV": -2.64, "lower_mark_eV": -4.2, "upper_mark_eV": -0.9}}, "states_at_the_fermi_level_per_eV_per_atom": 0.27, "mean_states_per_eV_per_atom_in_ranges_from_the_fermi_level": {"−1.5 to 0 eV": 0.35, "−0.3 to 0 eV": 0.31, "0 to 0.3 eV": 0.26, "0 to 1.5 eV": 0.44}, "shares_at_the_fermi_level_percent": {"Y 4d": 67, "Bi 6p": 28, "C 2p": 1, "Bi 6s": 1, "the rest": 3}, "states_at_the_fermi_level_per_eV_per_atom_of_its_element": {"Y 4d": 0.36, "C 2p": 0.014, "Bi 6s": 0.009, "Bi 6p": 0.3}}, "ground_state": {"method": "r²SCAN", "program": "our DFT code", "energy_above_hull_meV_per_atom": 58, "magnetic_order": "none"}, "notes_on_the_results": {"notes": ["Part of Y 4d lies far down, among the s bands, which pull its lower mark down to −8.7 eV, and can pull its centre too, which comes out at −2.63 eV, so neither is given as a value.", "Within 1.5 eV of the Fermi level the density of states, per eV and atom and averaged over about 0.1 eV, is highest (2.21) at the lower end of that range. Within 1.5 eV of the Fermi level it is lowest (0.17) at −0.75 eV."]}, "run_times": {"this_property": ["Our DFT code, r²SCAN single point with density of states (8 atoms, 363 k-points, 2,205-point k-mesh for the density of states): 11 s on 16 vCPUs (Intel Xeon)."]}}